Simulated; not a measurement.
{"formula": "Mg2FeSbO6", "space_group": "P2_1/m", "property": "Mössbauer parameters", "of": {"nucleus": "121Sb"}, "method": {"name": "r²SCAN", "program": "dft", "known_error": "In our tests its isomer shifts missed 16 measured ones by 0.5 mm/s on average, and its quadrupole couplings missed 83 measured ones of various elements, three of them Sb's, by 10% in the median."}, "notes": ["The parameters are for atoms at rest. Velocities are for the γ ray of 37.13 keV. They are calculated without the U, on the structure and in the magnetic order that r²SCAN+U gave. The coupling is eQVzz, for the ground level's tabulated quadrupole moment Q of −543 mb (Stone, IAEA, INDC(NDS)-0833, 2021).", "The hyperfine field rests on the calculated magnetic order, leaves out its orbital and dipolar parts, and isn't given as a value. At Sb in Pd₂MnSb it was 15% too large (Phys. Rev. C 13, OSTI 7362589).", "The isomer shift is against InSb, from the density at the nucleus by a straight line that is fitted to the measured shifts of 16 sites. In our tests that line put InSb itself at +0.47 mm/s, and not at zero. How well it ranks similar crystals hasn't been tested.", "Spin–orbit coupling is left out, which can move the gradients at and beside Sb. In our tests it moved some heavy elements' by next to nothing, and Bi's in Bi₂Se₃ by over half.", "The gradients are those of the magnetic state, whose order, uneven filling of the orbitals or slight distortion can give a site a gradient or an asymmetry that the structure's symmetry forbids.", "The remaining notes are on the crystal's structure and ground state.", "In our tests on oxides, the gap in r²SCAN with a U missed measured ones by 0.5 eV on average, and was about as often too wide as too narrow.", "r²SCAN+U can choose the wrong magnetic order, or give one to a crystal that really has none."], "caution": "The crystal's structure or ground state is in some doubt; see the notes after the results.", "structure": {"cell": {"a": 5.143, "b": 7.54, "c": 5.339, "beta": 90.61}, "sites": [["Mg", "2e", 0.0184, 0.25, 0.5701], ["Mg", "2e", 0.5068, 0.25, 0.0376], ["Fe", "2a", 0, 0, 0], ["Sb", "2d", 0.5, 0, 0.5], ["O", "2e", 0.6384, 0.25, 0.429], ["O", "2e", 0.8787, 0.25, 0.9313], ["O", "4f", 0.1829, 0.0691, 0.3226], ["O", "4f", 0.3283, 0.069, 0.8105]], "relaxed_in": "r²SCAN+U (U = 2.5 eV on Fe)", "starting_structure": "a calculated one from the Alexandria database"}, "values": {"sites": {"Sb": {"isomer_shift_mm_per_s": 7.93, "quadrupole_coupling_mm_per_s": -7.23, "Vzz_1e21_V_per_m2": 16.5, "asymmetry": 0.25, "Vzz_axis": "towards a neighbouring O", "contact_hyperfine_field_T": null}}}, "ground_state": {"method": "r²SCAN+U", "program": "dft", "energy_above_hull_meV_per_atom": 87, "magnetic_order": "antiferromagnetic"}, "notes_on_the_results": {"notes": ["At Sb the calculation gives a contact hyperfine field of zero.", "By Löwdin's projections, Sb's valence shell holds 1.00 s and 1.85 p electrons, of which the p orbital along the axis of Vzz holds 0.62 electrons, and the two across it 0.62 each on average. These counts move charge from anions to cations, so they compare only between sites with like neighbours, and to about 0.03 electron. In our tests an imbalance of under 0.2 electron followed the gradient poorly. In a few test crystals an s electron was worth about −19 mm/s of shift, and a p electron +1.", "The remaining notes are on the crystal's structure and ground state.", "Another structure of this formula, one from Alexandria in space group R3, lies 71 meV per atom below the crystal."]}, "run_times": {"this_property": ["r²SCAN single point, 2 runs (40 atoms, spin-polarised): 9 s (3×3×3 k-mesh) and 20 s (96 k-points) on 16 vCPUs (AMD EPYC).", "r²SCAN single point with electric field gradients (40 atoms, 96 k-points, spin-polarised): 26 s on 16 vCPUs (AMD EPYC).", "r²SCAN single point (40 atoms, 96 k-points, spin-polarised): 50 s on 16 vCPUs (AMD EPYC).", "Together these used 28 vCPU-minutes."]}}